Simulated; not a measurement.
{"formula": "Sr3BiO6", "space_group": "R-3", "property": "Bader charges", "method": {"name": "r²SCAN, with Bader's analysis of the density", "program": "our DFT code", "known_error": "In our tests on over 100 crystals, our DFT code's and VASP's mean charges of an element differed by 0.01 e in the median, and by about 0.3 e at most, in perchlorates, where our DFT code's match a calculation with all the electrons."}, "notes": ["A Bader charge is not an oxidation state: in a salt it's usually smaller, and in an alloy it also counts how the atoms share the space.", "Our own script averages the atoms' charges, and gives any maximum of the density on a bond between two like atoms of a non-metal or metalloid to those atoms.", "Electrons between the atoms, as in an electride, count as an atom's unless the density has a maximum there.", "The values leave out spin–orbit coupling.", "The remaining notes are on the crystal's structure and ground state.", "Without a U, r²SCAN can turn an insulating oxide or halide with moments into a metal.", "r²SCAN can give a metal moments that are too large, or that the real one lacks, and can choose the wrong order."], "values": {"mean_charges_e": {"Sr": 1.62, "Bi": 2.58, "O": -1.24}, "mean_basin_volumes_Å3": {"Sr": 17.9, "Bi": 12.8, "O": 18.0}}, "structure": {"cell": {"a": 10.123, "c": 11.816}, "sites": [["Sr", "18f", 0.0376, 0.2681, 0.2083], ["Bi", "3a", 0, 0, 0], ["Bi", "3b", 0, 0, 0.5], ["O", "18f", 0.0258, 0.1767, 0.8915], ["O", "18f", 0.0284, 0.191, 0.4066]], "relaxed_in": "r²SCAN", "starting_structure": "a calculated one from the Alexandria database"}, "ground_state": {"method": "r²SCAN", "program": "our DFT code", "energy_above_hull_meV_per_atom": 91, "magnetic_order": "ferromagnetic"}, "run_times": {"this_property": ["Our DFT code, r²SCAN single point with Bader charges (20 atoms, 250 k-points, spin-polarised): 39 s on 16 vCPUs (AMD EPYC)."]}}